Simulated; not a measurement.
{"formula": "Sr2YAg5S6", "space_group": "C2/m", "property": "point defect", "of": {"defect": "Cd on Ag's site", "site": ["Ag", "4i", 0.3479, 0, 0.0415]}, "method": {"name": "HSE06 supercell at one k-point, with the atoms held where r²SCAN left them after a search in PBEsol, and corrected for its size", "program": "VASP 6.6.1, with our DFT code for the band gap and the permittivities, and pydefect 0.10.1 for the correction"}, "notes": ["Only the nearest neighbours are listed, so longer bonds may be left out.", "The remaining notes are on the crystal's structure and ground state.", "r²SCAN puts Cu's and Ag's filled d levels too high, so such a compound's gap is typically 0.6 to 1.1 eV too narrow, and can close."], "caution": "Some of these results are doubtful; see the notes after them.", "structure": {"cell": {"a": 13.724, "b": 4.048, "c": 11.226, "beta": 96.6}, "sites": [["Ag", "2a", 0, 0, 0], ["Ag", "4i", 0.0122, 0, 0.2509], ["Ag", "4i", 0.3479, 0, 0.0415], ["Sr", "4i", 0.2568, 0, 0.6953], ["Y", "2d", 0, 0.5, 0.5], ["S", "4i", 0.1289, 0, 0.4504], ["S", "4i", 0.1579, 0, 0.1135], ["S", "4i", 0.3998, 0, 0.271]], "relaxed_in": "r²SCAN", "starting_structure": "a calculated one, made by putting other elements into a structure from the Materials Project or the Crystallography Open Database and relaxing it with the learned potential PET-OMat"}, "values": {"host_band_gap_eV": 2.29, "stable_charges": null, "transition_levels": [{"charges": "+1/-1", "above_valence_band_eV": null, "below_conduction_band_eV": null}]}, "ground_state": {"method": "r²SCAN", "program": "our DFT code", "energy_above_hull_meV_per_atom": 0, "magnetic_order": "none"}, "notes_on_the_results": {"notes": ["Charges from +1 to −1 were calculated, in a supercell of 70 atoms whose images lie 11.2 Å apart. There, at one mean-value k-point, away from Γ, VASP relaxed 14 defect structures with PBEsol, and then, with r²SCAN, the best at each charge that the defect held. A relaxation stops, often at its first step in the second functional, once it is predicted to gain under 4 meV more in the first or 8 meV in the second, and that gain is counted. One that runs out of steps may have up to 50 meV left. The size correction (after Kumagai and Oba) uses a static permittivity of 13.9 to 15.1 by axis. Of three sites it is on the one that is lowest at a charge of +1, by 0.04 and 0.51 eV in PBEsol. Its other charges were started only there, and on another site its levels may differ.", "VASP then ran HSE06 on four of the defect's structures and on the perfect cell, with the atoms held. Those are the states that were stable in r²SCAN or might become so, and the hybrid hasn't tested any other charge. The valence-band top is the perfect cell's highest level, moved by r²SCAN's step from its k-point to the true top, and the gap of 2.3 eV is HSE06's by our DFT code.", "As the Fermi level rises through the gap, the defect's charge seems to go from +1 to −1. (+1/−1) isn't settled: at a charge of 0, the study in r²SCAN, with self-interaction taken out, traps its electron, and the hybrid binds it less than that study does, and by under 0.6 eV if at all, on a structure from that study. Whatever that state's energy, the charges +1 and −1 cross 2.09 eV above the valence-band top and 0.20 eV below the conduction-band bottom, so the donor level is at least that deep. The charge of −1 may not be stable at all, since the state at a charge of 0 may lie lower.", "Counting from the valence-band top, the study from r²SCAN's energies, in the same gap, has (+1/0) at 1.95 eV; (0/−1) at 2.13 eV. That study's energy at a charge of 0 isn't plain r²SCAN's, whose self-interaction tends to spread a carrier. The trapped electron's energy is taken from its orbital, as calculated in the same structure without that carrier. Not all of that study's levels are settled.", "At a charge of +1, it has 4 S at 2.57 to 2.65 Å, where Ag had 4 S at 2.59 to 2.82 Å and 2 Ag at 2.98 Å (of which 2 Ag are now 3.19 Å away). At a charge of −1, it has 3 S at 2.77 to 3.04 Å and 5 Ag at 2.81 to 3.20 Å, where Ag had 4 S at 2.59 to 2.82 Å and 2 Ag at 2.98 Å (of which 1 S is now 3.64 Å away), and lies 0.9 Å off the site.", "With self-interaction taken out, the study in r²SCAN traps an electron 0.34 eV from the conduction-band bottom, at a charge of 0. Methods can differ by half an eV or more on such a carrier, even on one structure.", "These further numbers aren't settled. A state at a charge of 0 isn't counted, since a carrier is bound less than in r²SCAN with its self-interaction taken out. If it is counted, then by HSE06's own states, at +1, 0 and −1, the metastable (+1/0) lies 0.10 eV below the conduction-band bottom."], "on_the_method": {"known_error": "Twenty donors' levels were 0.13 eV from measured ones on average, but the eight deeper than 0.1 eV were 0.3 off and the worst 1.2."}}, "run_times": {"this_property": ["Our DFT code, r²SCAN single point (14 atoms, 36 k-points): 16 s on 4 vCPUs (Intel Xeon Platinum 8488C).", "Our DFT code, HSE06 single point with band energies (14 atoms, 36 k-points, bands at 2 k-points): 69 s on 16 vCPUs (AMD EPYC).", "Our DFT code, r²SCAN single point with band energies (14 atoms, 96 k-points, bands at 4 k-points): 42 s on 4 vCPUs (Intel Xeon).", "Our DFT code, r²SCAN DFPT Γ-point phonons, permittivity and Born charges with their ground state (14 atoms, 60 k-points, further k-points of its own for the field's response): 82 s on 16 vCPUs (AMD EPYC).", "pydefect, finite-size charge corrections, 21 runs: 2 to 6 s each on 4 vCPUs (AMD EPYC), summing to 56 s.", "Its runs, timed or not, include those on the perfect crystal, and the semilocal search for the defect's structures."]}}